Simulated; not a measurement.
{"formula": "Co(O2)F2", "space_group": "P2/c", "property": "band gap", "method": {"name": "HSE06, without phonons or spin–orbit coupling", "program": "dft", "known_error": "In our tests on 44 magnetic insulators of 3d metals, HSE06 missed the measured gap, mostly an edge of absorption, by 0.7 eV on average, and was usually too wide."}, "notes": ["Those differ slightly, which adds to the error of any difference between the runs, and can by itself fail a check.", "The least direct gap is taken within one spin.", "Whether the gap is direct is judged in the zone of the magnetic cell, which is twice as large as the crystal's primitive cell and folds its bands.", "Excitations within a partly filled d shell can absorb light far below this gap.", "The remaining notes are on the crystal's structure and ground state.", "r²SCAN+U+rVV10 can choose the wrong magnetic order, or give one to a crystal that really has none."], "caution": "The crystal's structure or ground state is in some doubt; see the notes after the results.", "structure": {"cell": {"a": 7.969, "b": 3.131, "c": 5.445, "beta": 90.74}, "sites": [["Co", "2e", 0, 0.2495, 0.25], ["O", "4g", 0.4243, 0.1904, 0.2483], ["F", "4g", 0.1196, 0.2508, 0.9192]], "relaxed_in": "r²SCAN+U+rVV10 (U = 2.3 eV on Co)", "starting_structure": "a calculated one from the Alexandria database"}, "values": {"band_gap_eV": 4.38, "gap_type": "indirect", "least_direct_gap_eV": 4.43, "sizes_of_the_largest_moments_within_atomic_spheres_μB": {"Co": 2.66, "O": 0.56}}, "ground_state": {"method": "r²SCAN+U+rVV10", "program": "dft", "energy_above_hull_meV_per_atom": 8, "band_gap_eV": 2.95, "magnetic_order": "ferrimagnetic", "kind_of_order_is_decided_in_this_method": false}, "notes_on_the_results": {"notes": ["Both edges belong to the minority spin.", "The remaining notes are on the crystal's structure and ground state.", "The crystal's relaxation began in space group C2/m with 5 atoms in the primitive cell, and didn't keep that symmetry.", "The crystal holds O₂ or O₃ units that are hardly reduced. They gain from oxygen's fitted energy without having reacted, so it looks more stable than it is.", "The magnetic order is undecided, since the orders that were compared may have ended in different structures or states."]}, "run_times": {"this_property": ["HSE06 single point with band energies (20 atoms, 36 k-points, bands at 8 k-points, spin-polarised): 1.9 min on 16 vCPUs (Intel Xeon).", "PBEsol+U single point (20 atoms, 12 k-points, spin-polarised): 9 s on 4 vCPUs (Intel Xeon).", "PBEsol+U single point (20 atoms, 12 k-points, spin-polarised): 11 s on 16 vCPUs (Intel Xeon).", "PBEsol+U search for the lowest filling of the orbitals (20 atoms, 12 k-points, spin-polarised, light settings): 62 s on 4 vCPUs (Intel Xeon).", "HSE06 single point with band energies (20 atoms, 36 k-points, bands at 8 k-points, spin-polarised): 15 min on 16 vCPUs (Intel Xeon).", "Together these used 4.7 vCPU-hours."]}}